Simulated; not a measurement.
{"formula": "Sr2IrO4", "space_group": "I4/mmm", "property": "optical response and colour of a metal", "method": {"name": "r²SCAN", "program": "dft", "known_error": "In our tests on 21 metals, its reflectance near 633 nm missed the measured one by 4 percentage points in the median, but by 19 to 28 in copper, TiN and AuAl₂, and in an earlier test by 38 in VN."}, "notes": ["The spectrum is that of independent particles, without local fields or spin–orbit coupling. The free electrons' damping isn't calculated, but taken as 0.1 eV. The transitions between bands are smeared by 0.1 eV, and their lifetimes, which would smooth peaks and dips, are left out.", "A reflectance is a flat surface's at normal incidence, and the colour is that of its mirror reflection in daylight. They and ε are means over polarisations. The film is free-standing and has that mean ε, and the sunlight is AM1.5G. The sphere is far smaller than the wavelength, and a value for a range is a mean over photon energy.", "These are the figures of the magnetic order that is given, and can change much with that order. The plasma energy and colour can be far off if the moments are false.", "The lowest plasmon is taken as the first energy at which ε₁ rises through zero with an ε₂ under 2, or under 5 if that zero is sharp. The strongest peak of energy loss can lie far higher.", "The remaining notes are on the crystal's structure and ground state.", "A real form can lie above another if it is made at high pressure or temperature. DFT can also misrank two forms, as r²SCAN puts rutile above anatase, and hcp Co above bcc.", "Without a U, r²SCAN can turn an insulating oxide or halide with moments into a metal.", "The magnetic orders were compared without spin–orbit coupling, which is strong on Ir, and can change which is lowest.", "r²SCAN can give a metal moments that are too large, or that the real one lacks, and can choose the wrong order."], "caution": "The crystal's structure or ground state is in some doubt; see the notes after the results.", "structure": {"cell": {"a": 3.911, "c": 12.667}, "sites": [["Sr", "4e", 0, 0, 0.3538], ["Ir", "2a", 0, 0, 0], ["O", "4c", 0, 0.5, 0], ["O", "4e", 0, 0, 0.1626]], "relaxed_in": "r²SCAN", "starting_structure": "a calculated one from the Materials Project"}, "values": {"unscreened_plasma_energy_of_free_electrons_eV": 2.68, "least_unscreened_plasma_energy_over_polarisations_eV": 0.19, "polarisation_of_plasmon_and_onset": "across c", "lowest_plasmon_eV": 1.48, "interband_onset_eV": null, "width_of_clear_window_above_plasmon_eV": 0.93, "reflectance_percent": {"450 nm": 14, "550 nm": 13, "633 nm": 9, "650 nm": 9}, "permittivity_at_633_nm": {"ε1": 3.6, "ε2": 0.25}, "interband_ε2": {"0.5 eV": 0.61, "0.75 eV": 0.21, "1 eV": 0.07, "1.25 eV": 0.02, "1.5 eV": 0.04, "2 eV": 0.16, "3 eV": 1.2, "5 eV": 2.0}, "colour_CIELAB": {"L*": 42, "a*": -5, "b*": -5, "C*": 7}, "sunlight_absorbed_by_an_opaque_piece_percent": 71, "daylight_through_a_10_nm_film_percent": 91, "width_of_hyperbolic_range_eV": 1.13, "absorption_of_a_small_sphere_in_water_um2_per_um3": {"400 to 700 nm": 3.3, "700 to 1350 nm": 19}, "mean_interband_ε2_from_800_to_2500_nm": 0.14}, "ground_state": {"method": "r²SCAN", "program": "dft", "energy_above_hull_meV_per_atom": 26, "magnetic_order": "ferromagnetic", "kind_of_order_is_decided_in_this_method": false}, "notes_on_the_results": {"notes": ["The free electrons' plasma energy is 2.68 eV (3.3 across c and 0.2 along c). The plasmon is given for light polarised across c, where the crystal conducts best. With the transitions between bands, the lowest plasmon lies at 1.48 eV, where that polarisation's ε₁ rises through zero and ε₂, with the free electrons' part, is 0.37. By axis, the lowest plasmons are: 1.48 eV across c and none under 8 eV (a zero at 7.77 eV is too damped) along c.", "Up to 8 eV, the mean ε₂ of the transitions between bands has local peaks of 2.1 at 3.4 eV and 7.5 at 7.0 eV. For light polarised across c, the ε₂ of the transitions between bands is already over 1 at 0.3 eV, the lowest energy that is looked at, so no onset is given. But it falls under 1 higher up. Counting only energies below 5 eV, it stays there longest from 0.44 eV, and that stretch ends at 2.41 eV. It stays under 1 from the plasmon up to 2.41 eV, which is a clear window of 0.93 eV.", "At 633 nm, by axis, ε is 2.5 + 0.32i across c and 5.9 + 0.11i along c. Depending on the polarisation, it reflects 5% across c and 17% along c, a contrast of 12 points.", "Between 0.5 and 5 eV, a small sphere of it in water absorbs with its most prominent peak at 1.15 eV, where its cross-section for each volume is 112 μm² per μm³ and ε is −3.5 + 0.73i for the polarisation that absorbs most. The sphere's plasmon needs ε₁ near −3.5 and a small ε₂.", "From 0.3 eV, the lowest energy that is looked at, to 1.43 eV the crystal is hyperbolic: ε₁ is negative for one polarisation and positive for another, and in both larger in size than ε₂. The loss matters least at 0.88 eV, where ε is −9.4 + 1.6i across c and 5.1 + 0.21i along c. Its upper end is set by the negative ε₁, where ε is −0.32 + 0.39i across c.", "The remaining notes are on the crystal's structure and ground state.", "Another structure of this formula, a measured one (COD 1521812) in space group I4_1/acd, lies 19 meV per atom below the crystal.", "The magnetic order is undecided, since the lowest states are too close to rank with confidence.", "Spin–orbit coupling takes the ground state's density of states at the Fermi level from 0.30 to 0.36 per eV per atom.", "Spin–orbit coupling takes the ground state's largest spin moment from 0.42 to 0.14 μB."]}, "run_times": {"this_property": ["r²SCAN single point with independent-particle optics (7 atoms, 972 k-points, 46 empty bands, spin-polarised): 36 min on 4 vCPUs (AMD EPYC)."]}}